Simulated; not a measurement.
{"formula": "KNaVSe3", "space_group": "C2/c", "property": "magnetic ordering temperature, exchange couplings and magnons", "method": {"name": "r²SCAN+rVV10 fit to collinear orders' energies, with a classical Monte Carlo", "program": "The DFT code and UppASD 6.0.2", "known_error": "On insulators in our tests, it came within a quarter of the measured ordering temperature for 8 of 17, and was mostly too high."}, "notes": ["The couplings are from the energies of collinear orders, with the relaxed crystal held. 13 runs were made, in cells of up to 24 atoms. The k-meshes have 32 to 80 points.", "The Curie–Weiss temperature is much rougher than an ordering temperature, and can have the wrong sign where couplings compete.", "A coupling's neighbours are the number of such pairs that an atom of its first site has, on average.", "With the same couplings, quantum spins S would have mean-field and Curie–Weiss temperatures (S + 1)/S times as large as these classical ones.", "The remaining notes are on the crystal's structure and ground state.", "Without a U, the gap in r²SCAN+rVV10 of a compound with moments on an open d shell can be several times too narrow.", "r²SCAN+rVV10 can choose the wrong magnetic order, or give one to a crystal that really has none."], "caution": "Some of these results are doubtful; see the notes after them.", "values": {"curie_temperature_K": null, "mean_field_temperature_K": 119, "curie_weiss_temperature_K": 119, "model_keeps_the_order": true, "magnon_bandwidth_meV": 123, "mean_spins_with_what_they_induce_μB": {"V": 1.0}, "chief_couplings": [{"pair": "V–V", "distance_Å": 3.71, "neighbours": 2, "J_meV": 15.3}]}, "structure": {"cell": {"a": 7.14, "b": 13.652, "c": 6.774, "beta": 102.22}, "sites": [["K", "4e", 0, 0.2492, 0.25], ["Na", "4e", 0, 0.5723, 0.25], ["V", "4e", 0, 0.9446, 0.25], ["Se", "4e", 0, 0.7773, 0.25], ["Se", "8f", 0.2182, 0.0422, 0.4949]], "relaxed_in": "r²SCAN+rVV10", "starting_structure": "a calculated one, made by putting other elements into a structure from the Materials Project or the Crystallography Open Database and relaxing it with the learned potential PET-OMat"}, "ground_state": {"method": "r²SCAN+rVV10", "program": "dft", "energy_above_hull_meV_per_atom": 53, "magnetic_order": "ferromagnetic"}, "notes_on_the_results": {"notes": ["They are fitted to E = −Σ J e·e over pairs of unit vectors, so a positive J favours parallel spins. There are 5 couplings, out to 7.4 Å, which take in those of longer bonds. Of the couplings, 4 are too small to tell from none, and taken as none. The fit misses the energies by 0.85 meV per spin, where those energies span 33 meV per spin. So large a misfit could hide weak couplings that matter, so the results are rough.", "All of one atom's couplings add up to: V +30.7 meV.", "In the model this order is stable against every small turn, so no spiral, canting or other order lies lower.", "In a classical Monte Carlo (UppASD) it orders at 3.5 K, against 119 K in mean field. Its couplings of over a twentieth of the strongest join the spins only into chains. The Monte Carlo's figure then rests on what little holds the order together, and on the shape of the sample that was simulated, so it isn't given as a value. Whether and where the real crystal orders would also depend on quantum fluctuations and on the anisotropy, which is left out.", "The magnons are from linear spin-wave theory without anisotropy, and some spins twist almost freely, at least in one direction, so no stiffness is given for the long waves."]}, "run_times": {"this_property": ["r²SCAN+rVV10 single point, 13 runs (spin-polarised): from 9 s (12 atoms, 80 k-points) to 75 s (24 atoms, 36 k-points) on 16 vCPUs (Intel Xeon), summing to 5.8 min.", "UppASD, classical Heisenberg Monte Carlo temperature scan with the model's ground state and spin waves (2 spins and 2 couplings per cell, supercells of some thousands of spins): 22 s on 16 vCPUs (AMD EPYC).", "Together these used 99 vCPU-minutes."]}}